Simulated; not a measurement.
{"formula": "IrAl", "space_group": "Pm-3m", "property": "relaxed structure and ground state", "method": {"name": "revPBE+D3", "program": "dft", "in_general": "The crystal is relaxed with density functional theory in a plane-wave PAW code, using revPBE+D3, with spin. That is revPBE, a GGA functional, with the D3(BJ) correction for dispersion forces. DFT starts from a learned potential's guess (PET-MAD or PET-OMat) where that lies near the starting structure, and from the starting structure too where the guess goes far. A few collinear magnetic orders are tried wherever a moment survives, and the relaxation keeps the starting symmetry unless such an order lowers it. All this is at 0 K, for perfectly ordered crystals, without zero-point energy, spin–orbit coupling or a Hubbard U."}, "values": {"volume_Å3_per_atom": 13.1, "density_g_per_cm3": 13.89, "formation_energy_eV_per_atom": -0.997, "band_gap_eV": 0.0, "magnetic_order": "none"}, "structure": {"cell": {"a": 2.97}, "sites": [["Ir", "1a", 0, 0, 0], ["Al", "1b", 0.5, 0.5, 0.5]], "relaxed_in": "revPBE+D3", "starting_structure": "a calculated one from the Open Quantum Materials Database", "before_relaxation": {"space_group": "Pm-3m", "cell": {"a": 2.998}, "sites": [["Ir", "1a", 0, 0, 0], ["Al", "1b", 0.5, 0.5, 0.5]]}}, "notes_on_the_results": {"notes": ["Relaxed IrAl: space group Pm-3m, 2 atoms in the primitive cell, 13.10 Å³ per atom, 13.89 g/cm³", "Neighbours: Ir has 8 Al at 2.57 Å and 6 Ir at 2.97 Å. Al has 8 Ir at 2.57 Å and 6 Al at 2.97 Å.", "Formation energy: −0.997 eV per atom, from fcc Ir (space group Fm-3m) and fcc Al (space group Fm-3m).", "Magnetism: no moments. No lower state came from starting with parallel spins.", "Band gap (revPBE+D3): none, so it is a metal. Its electrons could fill whole bands, but these overlap the next by at least 1.67 eV. The density of states at the Fermi level, averaged over about 0.1 eV, is 0.19 per eV per atom."]}, "run_times": {"this_calculation": ["The learned potential PET-MAD, first guess at the structure, which DFT may not use (2 atoms): 12 s on 4 vCPUs (AMD EPYC).", "revPBE+D3 single point, 4 runs (2 atoms): from 4 s (500 k-points, spin-polarised) to 10 s (2,048 k-points, spin-polarised, light settings) on 4 vCPUs (Intel Xeon), summing to 31 s.", "revPBE+D3 relaxation, 2 runs (2 atoms): 19 s (3,456 k-points, 5 steps) and 19 s (8,788 k-points, 4 steps) on 4 vCPUs (Intel Xeon).", "revPBE+D3 single point with band energies (2 atoms, 13×13×13 k-mesh, bands at 288 k-points): 10 s on 4 vCPUs (Intel Xeon).", "s-dftd3, D3 dispersion energies at several volumes (2 atoms): 1 s on 4 vCPUs (AMD EPYC).", "Together these used 6.1 vCPU-minutes."]}}